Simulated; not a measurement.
{"material": "amorphous SiO₂/largely crystalline HfO₂ with an oxide layer of 50% Lu and 50% Pa", "family": "dipole layers between amorphous silica and largely crystalline hafnia", "design": {"dopant": "Lu", "codopant": "Pa", "share": 50}, "added_cations_1e14_per_cm2": {"Lu": 3.63, "Pa": 3.63}, "method": "Learned potentials made this structure. NEP89 quenched the two films, and PET-MAD relaxed them, and then, with every mass set to 25 u, melted the middle of the stack at 5000 K, held it at 3200 K for 4.5 ps, cooled it to 1400 K in 9 ps and then to 100 K, and relaxed it. r²SCAN at 500 eV (PAW, Γ point, dipole correction) then relaxed it for up to 12 steps, towards 0.12 eV/Å. Atoms tagged 0 stayed where the potentials put them, and those tagged 2 moved as one body. The undoped stacks' and crystalline oxides' values were calculated beforehand in the DFT code, with the same PAW files. A threshold shift is the vacuum step of a blank, which is the same stack with a layer of HfO₂, less this stack's.", "check_against_measurements": "This method missed its check: for six elements, differences between mean shifts were 0.32 V off, where 0.25 was allowed and predicting no change gives 0.44. That supports a large change's direction, and not its size. The other quantities are unchecked. No measured shift was compared for Lu. No measured shift was compared for Pa.", "limits": "There is no silicon channel, gate metal or fixed charge, and the layer was put at the interface by hand. The potentials have no explicit long-range electrostatics. PET-MAD's energies favour large dipoles more than r²SCAN's do, so it probably exaggerates differences between layers. The slab's free faces can set its gap. The melt's height is fixed by an assumed volume for each oxide, which the added thickness mostly repeats.", "note": "This is one small glass. Its step scatters from glass to glass by 0.6 to 1.2 V, depending on the layer, so only the mean of many is a prediction. A state's shares are as the DFT code divides it among the atoms, and another division would give other shares.", "zero_of_the_shifts": "The blank only adds HfO₂ to HfO₂, which should shift nothing, yet its vacuum step lies 0.26 ± 0.05 V from that of the stack with no layer, for an unknown cause. So the zero of these shifts is unsure by about that much, and those from the blank were mostly more negative than the measured ones.", "threshold_shift_of_all_cells_V": {"mean": 0.011, "standard_error": 0.061, "cells": 128, "mean_from_the_stack_with_no_layer": 0.276}, "r2SCAN": {"vacuum_step_hafnia_less_silica_eV": -2.012, "slab_gap_eV": 2.04, "highest_filled_state_shares": {"O": 0.96, "Si": 0.04, "Hf": 0.0, "Pa": 0.0, "Lu": 0.0}, "lowest_empty_state_shares": {"O": 0.12, "Si": 0.0, "Hf": 0.02, "Pa": 0.86, "Lu": 0.0}, "threshold_shift_V": 1.128, "largest_force_left_eV_per_angstrom": 0.066, "dopants": {"Lu": {"effective_coordination_number": 5.63, "oxygen_bond_angstrom": 2.232, "share_of_its_oxygens_on_Si": 0.5, "share_of_its_oxygens_on_Hf": 0.59}, "Pa": {"effective_coordination_number": 5.41, "oxygen_bond_angstrom": 2.205, "share_of_its_oxygens_on_Si": 0.14, "share_of_its_oxygens_on_Hf": 0.76}}, "Si_O_Si_bridges": 41, "oxygens_on_one_Si": 14, "O_O_bonds": 0}, "structure_from_the_learned_potentials": {"cell_angstrom": [10.5, 10.5, 29.0], "elements": "O Si O O O O Si O O O Si O O Si O O Si Si Si O O Si O O O Si Si O Si O O O Si O O Si Si O O Si O Si O Si O O O O Si Si O O Si O O Si O O Si O O O O O O O Si O O O Si O O O Hf O O O O O Hf O O Hf O O Hf O O O Hf O O O Hf O O O Hf O Hf O O O O O O O O O O O Hf O O Hf Hf Hf O O Hf O O Hf Hf Hf Hf Hf Hf Hf O O O Hf Hf Hf O O O O O O Hf O Pa Lu Pa O Lu O O O O O O O O O O O Lu O Pa Lu O Pa O O", "tags": "010010001011001101110100101100110100100110001000000100100001011101101111112212221112112212212112212111222112122222112122222121222111111121111212111111111111111111111111", "positions_angstrom": [[7.891, 5.193, 6.165], [9.16, 1.792, 10.589], [6.822, 0.282, 7.895], [1.609, 0.13, 7.845], [3.964, 0.886, 11.926], [0.536, 1.276, 5.724], [8.693, 3.921, 6.829], [8.406, 7.182, 7.866], [0.926, 3.806, 15.457], [0.491, 7.145, 7.758], [8.901, 4.701, 9.899], [7.859, 2.04, 9.652], [2.058, 3.404, 5.215], [9.74, 7.282, 8.805], [9.926, 6.035, 9.913], [7.08, 9.033, 9.818], [4.563, 2.6, 8.103], [8.989, 1.923, 13.676], [2.717, 8.293, 14.112], [5.025, 5.282, 9.326], [5.439, 8.671, 7.598], [8.465, 9.199, 10.689], [3.94, 5.146, 5.076], [1.858, 6.798, 5.485], [2.343, 4.889, 9.286], [4.308, 0.776, 5.775], [5.895, 5.174, 10.707], [0.163, 1.981, 13.858], [6.03, 9.64, 8.748], [7.02, 7.79, 5.692], [6.045, 9.929, 13.381], [4.779, 10.307, 9.634], [7.302, 1.797, 8.161], [9.652, 8.558, 9.744], [4.41, 7.724, 5.33], [0.564, 7.515, 6.162], [1.108, 3.359, 13.883], [9.622, 7.086, 5.534], [4.414, 2.258, 5.026], [3.797, 0.971, 10.311], [8.292, 8.433, 12.107], [1.221, 1.483, 8.648], [6.127, 2.892, 8.201], [3.434, 6.524, 5.812], [7.194, 7.998, 15.544], [3.928, 3.719, 7.149], [5.436, 10.142, 5.418], [4.317, 1.161, 7.366], [8.194, 6.815, 6.286], [3.628, 3.622, 5.56], [8.135, 2.38, 6.877], [1.806, 9.563, 13.767], [0.884, 2.815, 6.144], [3.536, 6.479, 7.422], [10.291, 1.552, 9.356], [1.424, 10.497, 6.223], [8.848, 4.271, 8.39], [2.868, 0.084, 5.487], [5.616, 8.594, 5.981], [9.848, 3.616, 10.614], [0.703, 9.109, 5.905], [1.572, 6.946, 17.833], [3.485, 7.92, 12.718], [3.334, 7.115, 10.11], [10.112, 3.799, 6.056], [4.199, 2.423, 9.657], [3.529, 5.899, 8.954], [1.507, 2.741, 7.66], [2.039, 7.054, 14.916], [2.778, 1.052, 15.529], [3.856, 6.795, 11.632], [3.119, 5.4, 12.1], [8.772, 0.37, 14.086], [6.107, 8.618, 19.437], [10.096, 0.67, 22.444], [8.349, 10.054, 22.158], [9.96, 1.459, 19.928], [6.597, 9.732, 23.969], [8.347, 7.33, 21.965], [8.344, 2.081, 21.958], [6.436, 2.398, 16.036], [3.125, 8.308, 19.526], [6.857, 4.39, 16.846], [4.845, 8.584, 23.547], [5.001, 5.262, 14.576], [6.104, 0.431, 15.907], [1.345, 8.586, 23.55], [1.345, 4.808, 22.16], [3.09, 4.754, 16.594], [4.845, 10.055, 22.155], [8.345, 3.332, 23.544], [9.81, 5.845, 16.351], [8.346, 4.805, 22.158], [0.129, 5.631, 20.235], [7.297, 5.063, 18.782], [3.097, 2.039, 23.914], [3.1, 7.29, 23.922], [0.905, 3.984, 17.933], [6.596, 5.919, 22.449], [8.667, 2.263, 12.16], [8.806, 7.691, 16.618], [4.707, 2.722, 17.059], [4.843, 4.807, 22.159], [6.592, 7.291, 23.917], [6.595, 2.039, 23.912], [1.809, 1.149, 18.579], [4.451, 10.312, 17.906], [4.842, 7.332, 21.962], [10.39, 1.511, 16.769], [4.843, 2.081, 21.958], [10.092, 2.038, 23.917], [1.345, 10.056, 22.157], [3.095, 0.67, 22.443], [1.342, 7.334, 21.968], [6.743, 0.591, 20.204], [7.946, 2.038, 19.73], [8.347, 8.584, 23.548], [4.377, 4.012, 13.223], [3.094, 9.732, 23.97], [1.342, 2.083, 21.96], [4.844, 3.332, 23.544], [10.097, 9.73, 23.973], [10.093, 7.288, 23.926], [1.339, 7.394, 19.78], [10.095, 5.922, 22.452], [0.046, 0.03, 18.295], [1.344, 3.334, 23.546], [6.597, 0.668, 22.442], [3.094, 5.922, 22.451], [1.328, 5.783, 16.259], [7.506, 1.724, 17.752], [4.638, 7.27, 17.422], [2.871, 3.196, 19.696], [4.935, 5.464, 16.537], [4.593, 4.037, 20.196], [4.799, 7.154, 19.559], [6.595, 4.48, 23.972], [3.285, 5.778, 20.39], [3.85, 8.919, 15.145], [6.486, 3.388, 19.98], [5.32, 2.426, 14.256], [10.095, 4.479, 23.974], [7.855, 9.077, 13.928], [3.093, 4.48, 23.974], [2.617, 2.379, 17.121], [0.36, 10.422, 15.043], [4.409, 0.384, 14.014], [2.202, 1.126, 9.949], [3.051, 8.806, 17.279], [9.611, 8.639, 14.979], [8.968, 0.182, 10.982], [1.063, 9.549, 16.884], [5.546, 3.92, 11.649], [7.811, 6.784, 18.115], [8.279, 2.786, 14.893], [7.492, 5.189, 10.455], [8.943, 3.814, 18.878], [8.679, 9.541, 17.689], [0.552, 4.48, 12.926], [6.354, 5.949, 20.41], [1.161, 4.953, 10.985], [0.288, 8.978, 19.579], [0.713, 3.556, 19.887], [9.527, 3.491, 16.646], [2.657, 3.015, 13.586], [6.431, 9.989, 17.978], [5.076, 5.106, 18.59], [5.461, 6.515, 11.572]]}, "structure_after_r2SCAN": {"cell_angstrom": [10.5, 10.5, 29.0], "elements": "O Si O O O O Si O O O Si O O Si O O Si Si Si O O Si O O O Si Si O Si O O O Si O O Si Si O O Si O Si O Si O O O O Si Si O O Si O O Si O O Si O O O O O O O Si O O O Si O O O Hf O O O O O Hf O O Hf O O Hf O O O Hf O O O Hf O O O Hf O Hf O O O O O O O O O O O Hf O O Hf Hf Hf O O Hf O O Hf Hf Hf Hf Hf Hf Hf O O O Hf Hf Hf O O O O O O Hf O Pa Lu Pa O Lu O O O O O O O O O O O Lu O Pa Lu O Pa O O", "tags": "010010001011001101110100101100110100100110001000000100100001011101101111112212221112112212212112212111222112122222112122222121222111111121111212111111111111111111111111", "positions_angstrom": [[7.891, 5.193, 6.165], [9.162, 1.773, 10.549], [6.822, 0.282, 7.895], [1.609, 0.13, 7.845], [4.017, 0.892, 11.884], [0.536, 1.276, 5.724], [8.693, 3.921, 6.829], [8.406, 7.182, 7.866], [1.041, 3.759, 15.345], [0.491, 7.145, 7.758], [8.962, 4.703, 9.892], [7.858, 2.035, 9.642], [2.058, 3.404, 5.215], [9.74, 7.282, 8.805], [9.971, 6.046, 9.894], [7.087, 9.049, 9.826], [4.563, 2.6, 8.103], [8.998, 1.966, 13.551], [2.727, 8.402, 13.942], [5.121, 5.36, 9.243], [5.439, 8.671, 7.598], [8.488, 9.2, 10.665], [3.94, 5.146, 5.076], [1.858, 6.798, 5.485], [2.447, 4.871, 9.304], [4.308, 0.776, 5.775], [5.974, 5.246, 10.626], [0.171, 2.047, 13.672], [6.03, 9.64, 8.748], [7.02, 7.79, 5.692], [6.132, 9.899, 13.3], [4.767, 10.288, 9.617], [7.302, 1.797, 8.161], [9.668, 8.578, 9.714], [4.41, 7.724, 5.33], [0.564, 7.515, 6.162], [1.148, 3.396, 13.741], [9.622, 7.086, 5.534], [4.414, 2.258, 5.026], [3.792, 0.958, 10.271], [8.363, 8.396, 12.07], [1.221, 1.483, 8.648], [6.127, 2.892, 8.201], [3.434, 6.524, 5.812], [7.281, 8.003, 15.472], [3.928, 3.719, 7.149], [5.436, 10.142, 5.418], [4.317, 1.161, 7.366], [8.194, 6.815, 6.286], [3.628, 3.622, 5.56], [8.135, 2.38, 6.877], [1.867, 9.717, 13.637], [0.884, 2.815, 6.144], [3.536, 6.479, 7.422], [10.282, 1.538, 9.33], [1.424, 10.497, 6.223], [8.848, 4.271, 8.39], [2.868, 0.084, 5.487], [5.616, 8.594, 5.981], [9.928, 3.631, 10.598], [0.703, 9.109, 5.905], [1.478, 7.101, 17.531], [3.543, 8.052, 12.575], [3.383, 7.152, 10.044], [10.112, 3.799, 6.056], [4.19, 2.418, 9.651], [3.594, 5.912, 8.929], [1.507, 2.741, 7.66], [2.01, 7.14, 14.644], [2.859, 1.243, 15.471], [3.923, 6.87, 11.557], [3.188, 5.487, 12.067], [8.79, 0.427, 14.003], [6.132, 8.616, 19.112], [10.111, 0.725, 22.213], [8.363, 10.109, 21.926], [9.906, 1.365, 19.878], [6.611, 9.787, 23.738], [8.362, 7.386, 21.734], [8.359, 2.136, 21.726], [6.493, 2.504, 15.814], [3.113, 8.309, 19.31], [7.092, 4.44, 16.7], [4.86, 8.64, 23.315], [5.121, 5.224, 14.409], [6.03, 0.555, 15.716], [1.36, 8.642, 23.318], [1.359, 4.863, 21.928], [3.079, 4.9, 16.416], [4.86, 10.11, 21.923], [8.36, 3.387, 23.312], [9.829, 5.863, 16.05], [8.361, 4.861, 21.926], [0.177, 5.629, 19.996], [7.437, 5.12, 18.645], [3.112, 2.094, 23.682], [3.115, 7.346, 23.691], [0.966, 4.145, 17.736], [6.61, 5.974, 22.217], [8.609, 2.306, 12.063], [8.897, 7.725, 16.507], [4.775, 3.113, 16.69], [4.858, 4.862, 21.927], [6.607, 7.346, 23.686], [6.609, 2.095, 23.68], [1.485, 1.678, 18.497], [4.432, 10.447, 17.789], [4.856, 7.387, 21.731], [10.2, 1.545, 16.575], [4.858, 2.136, 21.726], [10.107, 2.093, 23.685], [1.36, 10.111, 21.926], [3.11, 0.725, 22.211], [1.357, 7.389, 21.736], [6.744, 0.628, 19.967], [7.981, 2.091, 19.576], [8.362, 8.639, 23.317], [4.427, 4.022, 13.052], [3.109, 9.788, 23.738], [1.357, 2.138, 21.728], [4.859, 3.387, 23.312], [10.112, 9.786, 23.742], [10.108, 7.344, 23.694], [1.3, 7.423, 19.529], [10.11, 5.977, 22.22], [-0.033, 0.136, 18.139], [1.358, 3.389, 23.314], [6.612, 0.724, 22.21], [3.109, 5.977, 22.219], [1.324, 5.884, 15.996], [7.402, 1.768, 17.6], [4.596, 7.248, 17.2], [3.052, 3.298, 19.262], [4.988, 5.432, 16.356], [4.69, 4.111, 19.975], [4.811, 7.184, 19.312], [6.609, 4.535, 23.74], [3.333, 5.792, 20.158], [3.854, 8.985, 15.006], [6.596, 3.476, 19.877], [5.388, 2.432, 14.035], [10.11, 4.534, 23.742], [7.923, 9.097, 13.849], [3.108, 4.535, 23.742], [2.67, 2.652, 16.888], [0.399, 10.544, 14.936], [4.509, 0.41, 13.913], [2.191, 1.123, 9.957], [3.097, 8.898, 17.128], [9.72, 8.723, 14.916], [9.0, 0.175, 10.998], [1.195, 9.811, 16.81], [5.597, 3.959, 11.507], [8.196, 6.778, 18.123], [8.301, 2.882, 14.72], [7.577, 5.251, 10.45], [9.049, 3.758, 18.721], [8.695, 9.628, 17.532], [0.585, 4.62, 12.929], [6.375, 6.021, 20.197], [1.215, 5.01, 10.947], [0.299, 9.034, 19.363], [0.803, 3.496, 19.638], [9.513, 3.609, 16.477], [2.675, 3.043, 13.369], [6.442, 10.161, 17.846], [5.242, 5.16, 18.38], [5.524, 6.574, 11.505]]}, "run_times": ["melt and quench of 2 cells with the learned potential PET-MAD, 64 runs (168 atoms): 2,762 to 5,632 s each on 4 vCPUs (AMD EPYC, Intel Xeon).", "r²SCAN relaxation, 128 runs (168 atoms): 359 to 2,607 s each on 16 vCPUs (AMD EPYC, Intel Xeon).", "HSE06 single point, 4 runs (168 atoms): 468 to 1,078 s each on 16 vCPUs (AMD EPYC, Intel Xeon)."]}